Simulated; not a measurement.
{"material": "amorphous Hf₀.₈Si₀.₂O₂ on GaN", "family": "amorphous insulators on GaN and silicon carbide", "design": {"channel": "GaN", "host": "Hf", "guest": "Si", "share": 0.2, "nitrogen": 0}, "what": "one periodic stack of amorphous Hf₀.₈Si₀.₂O₂ and GaN(0001), with two interfaces", "formula": "Ga120Hf28H18N120O79Si7", "method": "Quenched from the melt with the learned potential PET-MAD, and partly relaxed in r²SCAN with the channel's inner planes held. The barriers use this stack's line-up, HSE06 edges for the channel, and dielectric-dependent PBE0 edges for the vibrating glass. The channel is two mirrored halves, whose backs are capped with hydrogen and face each other across a gap.", "check_against_measurements": {"summary": "Barriers for holes were compared with 18 photoemission values from three groups, mostly of simple oxides on GaN. A change of insulator within one group's values was 0.63 eV off, against 1.03 eV for predicting no change, but among the metal oxides alone it was hardly better than predicting no change. Barriers for electrons failed the same check (1.6 eV off, no better than no change), and oxynitrides, the interface's own dipole and the other properties are unchecked.", "properties": {"barrier for holes": {"bar": "missed, with an error in a change of 0.63 eV, where 0.5 was allowed and predicting no change gives 1.03", "least_change_taken_as_resolved": "0.65 eV"}}, "failed": {"barrier for electrons": "an error in a change of 1.63 eV, against a bar of 0.50 and 1.60 for predicting no change"}}, "caveats": ["The hybrid's gaps of these glasses can miss those of real films by about 2 eV either way. Silica's is 9.9 eV against a measured 8.9 (Afanas'ev and Stesmans, 2000), and MgO's barriers on GaN are 2.3 eV for holes and 0.1 for electrons, against a measured 1.2 and 2.8 (Supardan and colleagues, 2019)."], "caution": "Some of these results are doubtful; see the notes after them.", "against_photoemission": "This very pair wasn't compared. In the check's HfO₂ on GaN, the barrier for holes is 0.31 eV above the median of 2 series of measurements (whose values span 1.3 eV). This design may miss by another amount.", "quench_ps": 13.8, "barriers_ev": {"electrons": 2.281, "holes": 1.163}, "r2scan_gap_at_one_k_point_ev": 2.311, "largest_force_left_ev_angstrom": 0.315, "structure_from_learned_potential": {"lattice_angstrom": [[9.567, 5.524, 0.0], [-9.567, 5.524, 0.0], [0.0, 0.0, 45.64]], "sites_fractional": [["Ga", 0.002, 0.5002, 0.6119], ["Ga", 0.1674, 0.8304, 0.6149], ["Ga", 0.9968, 0.9956, 0.6164], ["Ga", 0.1704, 0.3421, 0.6167], ["Ga", 0.3357, 0.6709, 0.6126], ["Ga", 0.3244, 0.1582, 0.6169], ["Ga", 0.4981, 0.4974, 0.6153], ["Ga", 0.6628, 0.828, 0.6129], ["Ga", 0.5051, 0.9988, 0.6156], ["Ga", 0.6649, 0.3281, 0.6143], ["Ga", 0.8314, 0.6663, 0.6099], ["Ga", 0.8347, 0.1664, 0.6139], ["N", 0.1665, 0.6672, 0.5993], ["N", 0.3362, 0.9982, 0.6019], ["N", 0.161, 0.1679, 0.6027], ["N", 0.3355, 0.5029, 0.6002], ["N", 0.5025, 0.8352, 0.5993], ["N", 0.495, 0.3263, 0.6025], ["N", 0.6614, 0.6615, 0.5991], ["N", 0.8335, 0.9962, 0.6015], ["N", 0.6673, 0.1655, 0.6], ["N", 0.8314, 0.4963, 0.5999], ["N", 0.002, 0.8354, 0.6002], ["N", 0.0029, 0.3338, 0.6006], ["Ga", 0.167, 0.6675, 0.5571], ["Ga", 0.3344, 0.0001, 0.5587], ["Ga", 0.1658, 0.1672, 0.5589], ["Ga", 0.3336, 0.5002, 0.5578], ["Ga", 0.5003, 0.8341, 0.5572], ["Ga", 0.499, 0.332, 0.5587], ["Ga", 0.6646, 0.6656, 0.557], ["Ga", 0.834, 0.9994, 0.5581], ["Ga", 0.6663, 0.1661, 0.5577], ["Ga", 0.8328, 0.4986, 0.5572], ["Ga", 0.0014, 0.835, 0.5575], ["Ga", 0.0012, 0.3332, 0.5578], ["N", 0.0, 0.5, 0.5438], ["N", 0.1667, 0.8333, 0.5438], ["N", 0.0, 0.0, 0.5438], ["N", 0.1667, 0.3333, 0.5438], ["N", 0.3333, 0.6667, 0.5438], ["N", 0.3333, 0.1667, 0.5438], ["N", 0.5, 0.5, 0.5438], ["N", 0.6667, 0.8333, 0.5438], ["N", 0.5, 0.0, 0.5438], ["N", 0.6667, 0.3333, 0.5438], ["N", 0.8333, 0.6667, 0.5438], ["N", 0.8333, 0.1667, 0.5438], ["Ga", 0.0, 0.5, 0.501], ["Ga", 0.1667, 0.8333, 0.501], ["Ga", 0.0, 0.0, 0.501], ["Ga", 0.1667, 0.3333, 0.501], ["Ga", 0.3333, 0.6667, 0.501], ["Ga", 0.3333, 0.1667, 0.501], ["Ga", 0.5, 0.5, 0.501], ["Ga", 0.6667, 0.8333, 0.501], ["Ga", 0.5, 0.0, 0.501], ["Ga", 0.6667, 0.3333, 0.501], ["Ga", 0.8333, 0.6667, 0.501], ["Ga", 0.8333, 0.1667, 0.501], ["N", 0.1667, 0.6667, 0.4869], ["N", 0.3333, 1.0, 0.4869], ["N", 0.1667, 0.1667, 0.4869], ["N", 0.3333, 0.5, 0.4869], ["N", 0.5, 0.8333, 0.4869], ["N", 0.5, 0.3333, 0.4869], ["N", 0.6667, 0.6667, 0.4869], ["N", 0.8333, 1.0, 0.4869], ["N", 0.6667, 0.1667, 0.4869], ["N", 0.8333, 0.5, 0.4869], ["N", 0.0, 0.8333, 0.4869], ["N", 1.0, 0.3333, 0.4869], ["Ga", 0.1667, 0.6667, 0.444], ["Ga", 0.3333, 1.0, 0.444], ["Ga", 0.1667, 0.1667, 0.444], ["Ga", 0.3333, 0.5, 0.444], ["Ga", 0.5, 0.8333, 0.444], ["Ga", 0.5, 0.3333, 0.444], ["Ga", 0.6667, 0.6667, 0.444], ["Ga", 0.8333, 1.0, 0.444], ["Ga", 0.6667, 0.1667, 0.444], ["Ga", 0.8333, 0.5, 0.444], ["Ga", 0.0, 0.8333, 0.444], ["Ga", 1.0, 0.3333, 0.444], ["N", 0.0, 0.5, 0.43], ["N", 0.1667, 0.8333, 0.43], ["N", 0.0, 0.0, 0.43], ["N", 0.1667, 0.3333, 0.43], ["N", 0.3333, 0.6667, 0.43], ["N", 0.3333, 0.1667, 0.43], ["N", 0.5, 0.5, 0.43], ["N", 0.6667, 0.8333, 0.43], ["N", 0.5, 0.0, 0.43], ["N", 0.6667, 0.3333, 0.43], ["N", 0.8333, 0.6667, 0.43], ["N", 0.8333, 0.1667, 0.43], ["Ga", 0.0, 0.5, 0.3871], ["Ga", 0.1667, 0.8333, 0.3871], ["Ga", 0.0, 0.0, 0.3871], ["Ga", 0.1667, 0.3333, 0.3871], ["Ga", 0.3333, 0.6667, 0.3871], ["Ga", 0.3333, 0.1667, 0.3871], ["Ga", 0.5, 0.5, 0.3871], ["Ga", 0.6667, 0.8333, 0.3871], ["Ga", 0.5, 0.0, 0.3871], ["Ga", 0.6667, 0.3333, 0.3871], ["Ga", 0.8333, 0.6667, 0.3871], ["Ga", 0.8333, 0.1667, 0.3871], ["N", 0.1667, 0.6667, 0.3731], ["N", 0.3333, 1.0, 0.3731], ["N", 0.1667, 0.1667, 0.3731], ["N", 0.3333, 0.5, 0.3731], ["N", 0.5, 0.8333, 0.3731], ["N", 0.5, 0.3333, 0.3731], ["N", 0.6667, 0.6667, 0.3731], ["N", 0.8333, 1.0, 0.3731], ["N", 0.6667, 0.1667, 0.3731], ["N", 0.8333, 0.5, 0.3731], ["N", 0.0, 0.8333, 0.3731], ["N", 1.0, 0.3333, 0.3731], ["H", 0.3333, 1.0, 0.3508], ["H", 0.1667, 0.1667, 0.3508], ["H", 0.3333, 0.5, 0.3508], ["H", 0.5, 0.8333, 0.3508], ["H", 0.6667, 0.6667, 0.3508], ["H", 0.6667, 0.1667, 0.3508], ["H", 0.8333, 0.5, 0.3508], ["H", 0.0, 0.8333, 0.3508], ["H", 1.0, 0.3333, 0.3508], ["Ga", 0.9976, 0.4966, 0.0008], ["Ga", 0.1627, 0.8275, 0.0018], ["Ga", 0.0022, 0.9954, 0.001], ["Ga", 0.1644, 0.3279, 0.9995], ["Ga", 0.3322, 0.6672, 0.9945], ["Ga", 0.3325, 0.1633, 0.0002], ["Ga", 0.4983, 0.4972, 0.0005], ["Ga", 0.6609, 0.8301, 0.0011], ["Ga", 0.4947, 0.9971, 0.9995], ["Ga", 0.665, 0.3323, 0.997], ["Ga", 0.8299, 0.6654, 0.0053], ["Ga", 0.8346, 0.168, 0.0063], ["N", 0.1671, 0.6605, 0.0136], ["N", 0.3292, 0.9968, 0.0145], ["N", 0.1667, 0.1638, 0.0148], ["N", 0.33, 0.4994, 0.0117], ["N", 0.4947, 0.8313, 0.0132], ["N", 0.4994, 0.3299, 0.0134], ["N", 0.6615, 0.665, 0.0165], ["N", 0.8334, 0.9982, 0.013], ["N", 0.6655, 0.1656, 0.0133], ["N", 0.8286, 0.4957, 0.0143], ["N", 0.998, 0.8315, 0.0164], ["N", 0.0023, 0.3306, 0.0155], ["Ga", 0.1679, 0.6656, 0.0563], ["Ga", 0.3326, 0.9999, 0.057], ["Ga", 0.1674, 0.1668, 0.057], ["Ga", 0.333, 0.501, 0.0555], ["Ga", 0.4979, 0.8322, 0.0561], ["Ga", 0.5003, 0.3331, 0.0564], ["Ga", 0.6653, 0.6661, 0.0581], ["Ga", 0.8335, 0.9984, 0.0573], ["Ga", 0.6649, 0.1668, 0.057], ["Ga", 0.8324, 0.4983, 0.057], ["Ga", 0.0006, 0.8337, 0.0582], ["Ga", 0.0021, 0.3342, 0.0579], ["N", 0.0, 0.5, 0.0709], ["N", 0.1667, 0.8333, 0.0709], ["N", 0.0, 0.0, 0.0709], ["N", 0.1667, 0.3333, 0.0709], ["N", 0.3333, 0.6667, 0.0709], ["N", 0.3333, 0.1667, 0.0709], ["N", 0.5, 0.5, 0.0709], ["N", 0.6667, 0.8333, 0.0709], ["N", 0.5, 0.0, 0.0709], ["N", 0.6667, 0.3333, 0.0709], ["N", 0.8333, 0.6667, 0.0709], ["N", 0.8333, 0.1667, 0.0709], ["Ga", 0.0, 0.5, 0.1138], ["Ga", 0.1667, 0.8333, 0.1138], ["Ga", 0.0, 0.0, 0.1138], ["Ga", 0.1667, 0.3333, 0.1138], ["Ga", 0.3333, 0.6667, 0.1138], ["Ga", 0.3333, 0.1667, 0.1138], ["Ga", 0.5, 0.5, 0.1138], ["Ga", 0.6667, 0.8333, 0.1138], ["Ga", 0.5, 0.0, 0.1138], ["Ga", 0.6667, 0.3333, 0.1138], ["Ga", 0.8333, 0.6667, 0.1138], ["Ga", 0.8333, 0.1667, 0.1138], ["N", 0.1667, 0.6667, 0.1278], ["N", 0.3333, 1.0, 0.1278], ["N", 0.1667, 0.1667, 0.1278], ["N", 0.3333, 0.5, 0.1278], ["N", 0.5, 0.8333, 0.1278], ["N", 0.5, 0.3333, 0.1278], ["N", 0.6667, 0.6667, 0.1278], ["N", 0.8333, 1.0, 0.1278], ["N", 0.6667, 0.1667, 0.1278], ["N", 0.8333, 0.5, 0.1278], ["N", 0.0, 0.8333, 0.1278], ["N", 1.0, 0.3333, 0.1278], ["Ga", 0.1667, 0.6667, 0.1707], ["Ga", 0.3333, 1.0, 0.1707], ["Ga", 0.1667, 0.1667, 0.1707], ["Ga", 0.3333, 0.5, 0.1707], ["Ga", 0.5, 0.8333, 0.1707], ["Ga", 0.5, 0.3333, 0.1707], ["Ga", 0.6667, 0.6667, 0.1707], ["Ga", 0.8333, 1.0, 0.1707], ["Ga", 0.6667, 0.1667, 0.1707], ["Ga", 0.8333, 0.5, 0.1707], ["Ga", 0.0, 0.8333, 0.1707], ["Ga", 1.0, 0.3333, 0.1707], ["N", 0.0, 0.5, 0.1847], ["N", 0.1667, 0.8333, 0.1847], ["N", 0.0, 0.0, 0.1847], ["N", 0.1667, 0.3333, 0.1847], ["N", 0.3333, 0.6667, 0.1847], ["N", 0.3333, 0.1667, 0.1847], ["N", 0.5, 0.5, 0.1847], ["N", 0.6667, 0.8333, 0.1847], ["N", 0.5, 0.0, 0.1847], ["N", 0.6667, 0.3333, 0.1847], ["N", 0.8333, 0.6667, 0.1847], ["N", 0.8333, 0.1667, 0.1847], ["Ga", 0.0, 0.5, 0.2276], ["Ga", 0.1667, 0.8333, 0.2276], ["Ga", 0.0, 0.0, 0.2276], ["Ga", 0.1667, 0.3333, 0.2276], ["Ga", 0.3333, 0.6667, 0.2276], ["Ga", 0.3333, 0.1667, 0.2276], ["Ga", 0.5, 0.5, 0.2276], ["Ga", 0.6667, 0.8333, 0.2276], ["Ga", 0.5, 0.0, 0.2276], ["Ga", 0.6667, 0.3333, 0.2276], ["Ga", 0.8333, 0.6667, 0.2276], ["Ga", 0.8333, 0.1667, 0.2276], ["N", 0.1667, 0.6667, 0.2416], ["N", 0.3333, 1.0, 0.2416], ["N", 0.1667, 0.1667, 0.2416], ["N", 0.3333, 0.5, 0.2416], ["N", 0.5, 0.8333, 0.2416], ["N", 0.5, 0.3333, 0.2416], ["N", 0.6667, 0.6667, 0.2416], ["N", 0.8333, 1.0, 0.2416], ["N", 0.6667, 0.1667, 0.2416], ["N", 0.8333, 0.5, 0.2416], ["N", 0.0, 0.8333, 0.2416], ["N", 1.0, 0.3333, 0.2416], ["H", 0.3333, 1.0, 0.264], ["H", 0.1667, 0.1667, 0.264], ["H", 0.3333, 0.5, 0.264], ["H", 0.5, 0.8333, 0.264], ["H", 0.6667, 0.6667, 0.264], ["H", 0.6667, 0.1667, 0.264], ["H", 0.8333, 0.5, 0.264], ["H", 0.0, 0.8333, 0.264], ["H", 1.0, 0.3333, 0.264], ["O", 0.3128, 0.7849, 0.7061], ["O", 0.3275, 0.0704, 0.9028], ["Hf", 0.1894, 0.8332, 0.7316], ["O", 0.0434, 0.8906, 0.9003], ["Si", 0.1653, 0.1483, 0.9481], ["O", 0.8432, 0.1712, 0.6533], ["O", 0.9037, 0.3532, 0.8147], ["Hf", 0.1158, 0.5003, 0.7977], ["O", 0.7838, 0.1813, 0.7636], ["O", 0.7691, 0.6737, 0.7532], ["Si", 0.6643, 0.6696, 0.9519], ["O", 0.8237, 0.375, 0.7068], ["O", 0.1416, 0.276, 0.9604], ["O", 0.319, 0.3535, 0.7044], ["Hf", 0.1864, 0.8934, 0.812], ["O", 0.5652, 0.8712, 0.7706], ["O", 0.2082, 0.4091, 0.6556], ["O", 0.1618, 0.9592, 0.7051], ["O", 0.2038, 0.7988, 0.9095], ["Hf", 0.3838, 0.7755, 0.7893], ["Hf", 0.7849, 0.7845, 0.6797], ["O", 0.3936, 0.3348, 0.7892], ["O", 0.9536, 0.0534, 0.8054], ["O", 0.1181, 0.3203, 0.8173], ["Hf", 0.4592, 0.2869, 0.8286], ["O", 0.7318, 0.9158, 0.8958], ["Hf", 0.8667, 0.5738, 0.7377], ["O", 0.3365, 0.6824, 0.9541], ["O", 0.6483, 0.8019, 0.6533], ["Hf", 0.1807, 0.6078, 0.6819], ["O", 0.9185, 0.5913, 0.9179], ["O", 0.1199, 0.789, 0.9637], ["O", 0.2463, 0.6013, 0.7633], ["O", 0.1517, 0.686, 0.8097], ["Hf", 0.7073, 0.9819, 0.7404], ["O", 0.9498, 0.4285, 0.9644], ["Hf", 0.9854, 0.7797, 0.937], ["O", 0.1904, 0.8777, 0.8569], ["O", 0.549, 0.0042, 0.6553], ["Hf", 0.7484, 0.3204, 0.7861], ["O", 0.3755, 0.5957, 0.6936], ["O", 0.0379, 0.6468, 0.7061], ["O", 0.207, 0.3841, 0.8777], ["Hf", 0.9144, 0.1808, 0.8278], ["O", 0.3181, 0.1669, 0.9586], ["Hf", 0.3554, 0.5412, 0.8586], ["O", 0.4558, 0.4353, 0.8504], ["Si", 0.5424, 0.0726, 0.8312], ["O", 0.4994, 0.1583, 0.8532], ["Si", 0.2002, 0.9298, 0.8902], ["O", 0.6889, 0.0821, 0.8431], ["Hf", 0.173, 0.1873, 0.7925], ["O", 0.6731, 0.4456, 0.8141], ["O", 0.5821, 0.0095, 0.709], ["O", 0.4177, 0.916, 0.8231], ["Si", 0.3484, 0.4485, 0.6755], ["O", 0.0384, 0.9944, 0.9606], ["O", 0.8148, 0.6901, 0.9652], ["Hf", 0.8367, 0.3788, 0.9299], ["O", 0.6954, 0.3303, 0.6554], ["O", 0.7138, 0.7037, 0.8026], ["Hf", 0.4896, 0.1355, 0.9301], ["O", 0.7101, 0.6837, 0.9179], ["O", 0.652, 0.8032, 0.9615], ["O", 0.0041, 0.4309, 0.9001], ["O", 0.2963, 0.8841, 0.7704], ["O", 0.8084, 0.6527, 0.6497], ["Hf", 0.9547, 0.3105, 0.7347], ["Hf", 0.3739, 0.7639, 0.915], ["O", 0.8487, 0.1468, 0.71], ["O", 0.9808, 0.941, 0.6616], ["O", 0.8695, 0.9626, 0.7491], ["O", 0.9243, 0.1656, 0.8706], ["O", 0.4737, 0.0083, 0.9606], ["O", 0.1485, 0.8323, 0.6551], ["O", 0.2597, 0.1176, 0.8234], ["Hf", 0.2934, 0.4703, 0.7354], ["O", 0.1224, 0.3096, 0.7583], ["Hf", 0.8021, 0.64, 0.8352], ["O", 0.4793, 0.478, 0.6554], ["Hf", 0.844, 0.5132, 0.6728], ["O", 0.3382, 0.7192, 0.6514], ["O", 0.495, 0.6836, 0.891], ["Hf", 0.0532, 0.2697, 0.9038], ["O", 0.1257, 0.9971, 0.7773], ["O", 0.7206, 0.71, 0.8629], ["O", 0.9214, 0.5767, 0.8543], ["O", 0.013, 0.5268, 0.6528], ["Hf", 0.7163, 0.085, 0.8916], ["Hf", 0.716, 0.1729, 0.6812], ["O", 0.6637, 0.8267, 0.707], ["O", 0.1415, 0.1578, 0.9141], ["Hf", 0.0602, 0.6176, 0.8841], ["Si", 0.6671, 0.7528, 0.8913], ["O", 0.1186, 0.4513, 0.711], ["O", 0.9758, 0.7991, 0.8164], ["O", 0.0155, 0.7504, 0.7566], ["O", 0.2584, 0.6456, 0.8795], ["O", 0.7841, 0.6179, 0.7012], ["O", 0.8544, 0.193, 0.9246], ["O", 0.3284, 0.5998, 0.818], ["O", 0.4743, 0.5695, 0.7542], ["O", 0.6515, 0.3097, 0.9565], ["Hf", 0.6005, 0.5338, 0.7768], ["Hf", 0.905, 0.8515, 0.7772], ["O", 0.2575, 0.1095, 0.6548], ["O", 0.5361, 0.5212, 0.9611], ["O", 0.5688, 0.1675, 0.8014], ["O", 0.5133, 0.965, 0.9063], ["Si", 0.1449, 0.9651, 0.67], ["Hf", 0.5015, 0.8328, 0.6828], ["O", 0.9499, 0.4615, 0.763], ["O", 0.6848, 0.4162, 0.7573], ["O", 0.6636, 0.2366, 0.9042]]}, "structure_after_r2scan": {"lattice_angstrom": [[9.567, 5.524, 0.0], [-9.567, 5.524, 0.0], [0.0, 0.0, 45.64]], "sites_fractional": [["Ga", 0.0033, 0.5014, 0.6123], ["Ga", 0.1673, 0.8321, 0.6146], ["Ga", 0.998, 0.9975, 0.6163], ["Ga", 0.1719, 0.3429, 0.6168], ["Ga", 0.3359, 0.6721, 0.6131], ["Ga", 0.3264, 0.1601, 0.6168], ["Ga", 0.4997, 0.4993, 0.6146], ["Ga", 0.6631, 0.8292, 0.6132], ["Ga", 0.5054, 0.0009, 0.6161], ["Ga", 0.6658, 0.33, 0.6142], ["Ga", 0.8319, 0.6688, 0.6097], ["Ga", 0.8345, 0.1675, 0.6157], ["N", 0.1673, 0.6686, 0.5994], ["N", 0.3369, 0.9997, 0.6017], ["N", 0.1628, 0.1693, 0.6027], ["N", 0.3358, 0.5041, 0.6002], ["N", 0.5026, 0.8368, 0.5996], ["N", 0.4959, 0.3278, 0.6021], ["N", 0.662, 0.6637, 0.5987], ["N", 0.8339, 0.9987, 0.6019], ["N", 0.6688, 0.1666, 0.6004], ["N", 0.8333, 0.4988, 0.6], ["N", 0.0023, 0.8373, 0.5998], ["N", 0.0029, 0.3337, 0.6013], ["Ga", 0.1671, 0.6676, 0.5573], ["Ga", 0.3347, 0.0004, 0.5587], ["Ga", 0.166, 0.1674, 0.559], ["Ga", 0.3335, 0.5004, 0.5579], ["Ga", 0.5003, 0.8344, 0.5575], ["Ga", 0.499, 0.3321, 0.5586], ["Ga", 0.6648, 0.666, 0.5568], ["Ga", 0.834, 0.0001, 0.5585], ["Ga", 0.6666, 0.1661, 0.5581], ["Ga", 0.8331, 0.499, 0.5573], ["Ga", 0.0015, 0.8352, 0.5574], ["Ga", 0.0008, 0.3327, 0.5583], ["N", 0.0, 0.5, 0.5438], ["N", 0.1667, 0.8333, 0.5438], ["N", 0.0, 0.0, 0.5438], ["N", 0.1667, 0.3333, 0.5438], ["N", 0.3333, 0.6667, 0.5438], ["N", 0.3333, 0.1667, 0.5438], ["N", 0.5, 0.5, 0.5438], ["N", 0.6667, 0.8333, 0.5438], ["N", 0.5, 0.0, 0.5438], ["N", 0.6667, 0.3333, 0.5438], ["N", 0.8333, 0.6667, 0.5438], ["N", 0.8333, 0.1667, 0.5438], ["Ga", 0.0, 0.5, 0.501], ["Ga", 0.1667, 0.8333, 0.501], ["Ga", 0.0, 0.0, 0.501], ["Ga", 0.1667, 0.3333, 0.501], ["Ga", 0.3333, 0.6667, 0.501], ["Ga", 0.3333, 0.1667, 0.501], ["Ga", 0.5, 0.5, 0.501], ["Ga", 0.6667, 0.8333, 0.501], ["Ga", 0.5, 0.0, 0.501], ["Ga", 0.6667, 0.3333, 0.501], ["Ga", 0.8333, 0.6667, 0.501], ["Ga", 0.8333, 0.1667, 0.501], ["N", 0.1667, 0.6667, 0.4869], ["N", 0.3333, 1.0, 0.4869], ["N", 0.1667, 0.1667, 0.4869], ["N", 0.3333, 0.5, 0.4869], ["N", 0.5, 0.8333, 0.4869], ["N", 0.5, 0.3333, 0.4869], ["N", 0.6667, 0.6667, 0.4869], ["N", 0.8333, 1.0, 0.4869], ["N", 0.6667, 0.1667, 0.4869], ["N", 0.8333, 0.5, 0.4869], ["N", 0.0, 0.8333, 0.4869], ["N", 1.0, 0.3333, 0.4869], ["Ga", 0.1667, 0.6667, 0.444], ["Ga", 0.3333, 1.0, 0.444], ["Ga", 0.1667, 0.1667, 0.444], ["Ga", 0.3333, 0.5, 0.444], ["Ga", 0.5, 0.8333, 0.444], ["Ga", 0.5, 0.3333, 0.444], ["Ga", 0.6667, 0.6667, 0.444], ["Ga", 0.8333, 1.0, 0.444], ["Ga", 0.6667, 0.1667, 0.444], ["Ga", 0.8333, 0.5, 0.444], ["Ga", 0.0, 0.8333, 0.444], ["Ga", 1.0, 0.3333, 0.444], ["N", 0.0, 0.5, 0.43], ["N", 0.1667, 0.8333, 0.43], ["N", 0.0, 0.0, 0.43], ["N", 0.1667, 0.3333, 0.43], ["N", 0.3333, 0.6667, 0.43], ["N", 0.3333, 0.1667, 0.43], ["N", 0.5, 0.5, 0.43], ["N", 0.6667, 0.8333, 0.43], ["N", 0.5, 0.0, 0.43], ["N", 0.6667, 0.3333, 0.43], ["N", 0.8333, 0.6667, 0.43], ["N", 0.8333, 0.1667, 0.43], ["Ga", 0.0, 0.5, 0.3871], ["Ga", 0.1667, 0.8333, 0.3871], ["Ga", 0.0, 0.0, 0.3871], ["Ga", 0.1667, 0.3333, 0.3871], ["Ga", 0.3333, 0.6667, 0.3871], ["Ga", 0.3333, 0.1667, 0.3871], ["Ga", 0.5, 0.5, 0.3871], ["Ga", 0.6667, 0.8333, 0.3871], ["Ga", 0.5, 0.0, 0.3871], ["Ga", 0.6667, 0.3333, 0.3871], ["Ga", 0.8333, 0.6667, 0.3871], ["Ga", 0.8333, 0.1667, 0.3871], ["N", 0.1667, 0.6667, 0.3731], ["N", 0.3333, 1.0, 0.3731], ["N", 0.1667, 0.1667, 0.3731], ["N", 0.3333, 0.5, 0.3731], ["N", 0.5, 0.8333, 0.3731], ["N", 0.5, 0.3333, 0.3731], ["N", 0.6667, 0.6667, 0.3731], ["N", 0.8333, 1.0, 0.3731], ["N", 0.6667, 0.1667, 0.3731], ["N", 0.8333, 0.5, 0.3731], ["N", 0.0, 0.8333, 0.3731], ["N", 1.0, 0.3333, 0.3731], ["H", 0.3333, 1.0, 0.3508], ["H", 0.1667, 0.1667, 0.3508], ["H", 0.3333, 0.5, 0.3508], ["H", 0.5, 0.8333, 0.3508], ["H", 0.6667, 0.6667, 0.3508], ["H", 0.6667, 0.1667, 0.3508], ["H", 0.8333, 0.5, 0.3508], ["H", 0.0, 0.8333, 0.3508], ["H", 1.0, 0.3333, 0.3508], ["Ga", 0.9934, 0.4881, 0.0009], ["Ga", 0.1631, 0.8289, 0.0014], ["Ga", 0.0022, 0.9995, 0.0005], ["Ga", 0.1698, 0.3292, 0.001], ["Ga", 0.3329, 0.6677, 0.9953], ["Ga", 0.3329, 0.1642, 0.9994], ["Ga", 0.5015, 0.5014, 0.9997], ["Ga", 0.6641, 0.8377, 0.0011], ["Ga", 0.4965, 0.9987, 0.9987], ["Ga", 0.6653, 0.3322, 0.9963], ["Ga", 0.8313, 0.669, 0.006], ["Ga", 0.8428, 0.187, 0.0016], ["N", 0.1636, 0.6587, 0.0128], ["N", 0.3311, 0.9982, 0.014], ["N", 0.169, 0.1631, 0.0153], ["N", 0.3346, 0.5022, 0.0122], ["N", 0.4953, 0.8333, 0.0134], ["N", 0.5002, 0.3324, 0.0127], ["N", 0.6628, 0.6697, 0.0164], ["N", 0.836, 0.0088, 0.0118], ["N", 0.6662, 0.1675, 0.0129], ["N", 0.8291, 0.4977, 0.0138], ["N", 0.9995, 0.8355, 0.0163], ["N", 0.0113, 0.3352, 0.0171], ["Ga", 0.1671, 0.665, 0.0559], ["Ga", 0.3331, 0.0003, 0.0566], ["Ga", 0.1675, 0.1664, 0.0572], ["Ga", 0.3337, 0.5013, 0.0557], ["Ga", 0.498, 0.8328, 0.0562], ["Ga", 0.5002, 0.3333, 0.0559], ["Ga", 0.6649, 0.6666, 0.058], ["Ga", 0.8341, 0.0013, 0.0562], ["Ga", 0.6659, 0.1666, 0.0563], ["Ga", 0.8322, 0.4982, 0.0568], ["Ga", 0.001, 0.8347, 0.0581], ["Ga", 0.002, 0.3335, 0.0585], ["N", 0.0, 0.5, 0.0709], ["N", 0.1667, 0.8333, 0.0709], ["N", 0.0, 0.0, 0.0709], ["N", 0.1667, 0.3333, 0.0709], ["N", 0.3333, 0.6667, 0.0709], ["N", 0.3333, 0.1667, 0.0709], ["N", 0.5, 0.5, 0.0709], ["N", 0.6667, 0.8333, 0.0709], ["N", 0.5, 0.0, 0.0709], ["N", 0.6667, 0.3333, 0.0709], ["N", 0.8333, 0.6667, 0.0709], ["N", 0.8333, 0.1667, 0.0709], ["Ga", 0.0, 0.5, 0.1138], ["Ga", 0.1667, 0.8333, 0.1138], ["Ga", 0.0, 0.0, 0.1138], ["Ga", 0.1667, 0.3333, 0.1138], ["Ga", 0.3333, 0.6667, 0.1138], ["Ga", 0.3333, 0.1667, 0.1138], ["Ga", 0.5, 0.5, 0.1138], ["Ga", 0.6667, 0.8333, 0.1138], ["Ga", 0.5, 0.0, 0.1138], ["Ga", 0.6667, 0.3333, 0.1138], ["Ga", 0.8333, 0.6667, 0.1138], ["Ga", 0.8333, 0.1667, 0.1138], ["N", 0.1667, 0.6667, 0.1278], ["N", 0.3333, 1.0, 0.1278], ["N", 0.1667, 0.1667, 0.1278], ["N", 0.3333, 0.5, 0.1278], ["N", 0.5, 0.8333, 0.1278], ["N", 0.5, 0.3333, 0.1278], ["N", 0.6667, 0.6667, 0.1278], ["N", 0.8333, 1.0, 0.1278], ["N", 0.6667, 0.1667, 0.1278], ["N", 0.8333, 0.5, 0.1278], ["N", 0.0, 0.8333, 0.1278], ["N", 1.0, 0.3333, 0.1278], ["Ga", 0.1667, 0.6667, 0.1707], ["Ga", 0.3333, 1.0, 0.1707], ["Ga", 0.1667, 0.1667, 0.1707], ["Ga", 0.3333, 0.5, 0.1707], ["Ga", 0.5, 0.8333, 0.1707], ["Ga", 0.5, 0.3333, 0.1707], ["Ga", 0.6667, 0.6667, 0.1707], ["Ga", 0.8333, 1.0, 0.1707], ["Ga", 0.6667, 0.1667, 0.1707], ["Ga", 0.8333, 0.5, 0.1707], ["Ga", 0.0, 0.8333, 0.1707], ["Ga", 1.0, 0.3333, 0.1707], ["N", 0.0, 0.5, 0.1847], ["N", 0.1667, 0.8333, 0.1847], ["N", 0.0, 0.0, 0.1847], ["N", 0.1667, 0.3333, 0.1847], ["N", 0.3333, 0.6667, 0.1847], ["N", 0.3333, 0.1667, 0.1847], ["N", 0.5, 0.5, 0.1847], ["N", 0.6667, 0.8333, 0.1847], ["N", 0.5, 0.0, 0.1847], ["N", 0.6667, 0.3333, 0.1847], ["N", 0.8333, 0.6667, 0.1847], ["N", 0.8333, 0.1667, 0.1847], ["Ga", 0.0, 0.5, 0.2276], ["Ga", 0.1667, 0.8333, 0.2276], ["Ga", 0.0, 0.0, 0.2276], ["Ga", 0.1667, 0.3333, 0.2276], ["Ga", 0.3333, 0.6667, 0.2276], ["Ga", 0.3333, 0.1667, 0.2276], ["Ga", 0.5, 0.5, 0.2276], ["Ga", 0.6667, 0.8333, 0.2276], ["Ga", 0.5, 0.0, 0.2276], ["Ga", 0.6667, 0.3333, 0.2276], ["Ga", 0.8333, 0.6667, 0.2276], ["Ga", 0.8333, 0.1667, 0.2276], ["N", 0.1667, 0.6667, 0.2416], ["N", 0.3333, 1.0, 0.2416], ["N", 0.1667, 0.1667, 0.2416], ["N", 0.3333, 0.5, 0.2416], ["N", 0.5, 0.8333, 0.2416], ["N", 0.5, 0.3333, 0.2416], ["N", 0.6667, 0.6667, 0.2416], ["N", 0.8333, 1.0, 0.2416], ["N", 0.6667, 0.1667, 0.2416], ["N", 0.8333, 0.5, 0.2416], ["N", 0.0, 0.8333, 0.2416], ["N", 1.0, 0.3333, 0.2416], ["H", 0.3333, 1.0, 0.264], ["H", 0.1667, 0.1667, 0.264], ["H", 0.3333, 0.5, 0.264], ["H", 0.5, 0.8333, 0.264], ["H", 0.6667, 0.6667, 0.264], ["H", 0.6667, 0.1667, 0.264], ["H", 0.8333, 0.5, 0.264], ["H", 0.0, 0.8333, 0.264], ["H", 1.0, 0.3333, 0.264], ["O", 0.3116, 0.7776, 0.7059], ["O", 0.3318, 0.0775, 0.9013], ["Hf", 0.1843, 0.8267, 0.7301], ["O", 0.0495, 0.8887, 0.9001], ["Si", 0.1644, 0.1546, 0.9477], ["O", 0.8383, 0.1738, 0.6554], ["O", 0.9089, 0.3629, 0.818], ["Hf", 0.1144, 0.497, 0.8015], ["O", 0.8147, 0.1698, 0.7743], ["O", 0.7673, 0.6627, 0.7537], ["Si", 0.6703, 0.68, 0.952], ["O", 0.8055, 0.3828, 0.7057], ["O", 0.1478, 0.2804, 0.9623], ["O", 0.3331, 0.3505, 0.7032], ["Hf", 0.1921, 0.8893, 0.8123], ["O", 0.5664, 0.8653, 0.7706], ["O", 0.2114, 0.4073, 0.6561], ["O", 0.1582, 0.9579, 0.7046], ["O", 0.2185, 0.8061, 0.91], ["Hf", 0.3802, 0.7631, 0.7874], ["Hf", 0.7899, 0.7908, 0.6796], ["O", 0.4036, 0.3319, 0.7909], ["O", 0.9601, 0.0341, 0.804], ["O", 0.1051, 0.3032, 0.8103], ["Hf", 0.4623, 0.2837, 0.8301], ["O", 0.7358, 0.9242, 0.8911], ["Hf", 0.8623, 0.5618, 0.7369], ["O", 0.3356, 0.6805, 0.9551], ["O", 0.6504, 0.8063, 0.6535], ["Hf", 0.1799, 0.5946, 0.6829], ["O", 0.9295, 0.586, 0.9224], ["O", 0.1198, 0.7965, 0.9634], ["O", 0.2408, 0.5734, 0.7656], ["O", 0.1574, 0.687, 0.8095], ["Hf", 0.7086, 0.9739, 0.7405], ["O", 0.901, 0.3577, 0.9703], ["Hf", 0.9822, 0.7833, 0.9373], ["O", 0.1982, 0.8764, 0.8571], ["O", 0.5446, 0.0071, 0.656], ["Hf", 0.7557, 0.3222, 0.7888], ["O", 0.3764, 0.5893, 0.6944], ["O", 0.0403, 0.6393, 0.7057], ["O", 0.1954, 0.3794, 0.8694], ["Hf", 0.8995, 0.1617, 0.8194], ["O", 0.3155, 0.1653, 0.9578], ["Hf", 0.3644, 0.5439, 0.8599], ["O", 0.4611, 0.4318, 0.8525], ["Si", 0.5404, 0.0636, 0.8269], ["O", 0.5117, 0.1512, 0.8513], ["Si", 0.2076, 0.9307, 0.8901], ["O", 0.6826, 0.064, 0.8373], ["Hf", 0.1788, 0.1758, 0.7915], ["O", 0.6817, 0.4392, 0.8163], ["O", 0.5823, 0.0091, 0.7098], ["O", 0.4102, 0.9093, 0.8201], ["Si", 0.3547, 0.4474, 0.6752], ["O", 0.0361, 0.9988, 0.9597], ["O", 0.816, 0.6951, 0.9663], ["Hf", 0.8346, 0.3644, 0.9301], ["O", 0.696, 0.3352, 0.6546], ["O", 0.7193, 0.697, 0.8038], ["Hf", 0.4904, 0.1356, 0.9294], ["O", 0.734, 0.7094, 0.9189], ["O", 0.6536, 0.8114, 0.9613], ["O", 0.0182, 0.4312, 0.9039], ["O", 0.2967, 0.867, 0.7674], ["O", 0.8077, 0.659, 0.6493], ["Hf", 0.9762, 0.2973, 0.7405], ["Hf", 0.3866, 0.7695, 0.9168], ["O", 0.841, 0.1576, 0.7145], ["O", 0.9845, 0.9493, 0.6608], ["O", 0.8702, 0.9513, 0.7482], ["O", 0.9148, 0.1677, 0.8635], ["O", 0.4734, 0.0034, 0.9594], ["O", 0.1465, 0.8362, 0.6543], ["O", 0.2653, 0.1135, 0.8238], ["Hf", 0.3035, 0.4607, 0.7349], ["O", 0.1429, 0.2779, 0.7538], ["Hf", 0.811, 0.6364, 0.8367], ["O", 0.4855, 0.4837, 0.6545], ["Hf", 0.8467, 0.5195, 0.6721], ["O", 0.3367, 0.7136, 0.6521], ["O", 0.5064, 0.6846, 0.8936], ["Hf", 0.0452, 0.2621, 0.8965], ["O", 0.1346, 0.9859, 0.7766], ["O", 0.7253, 0.7058, 0.8636], ["O", 0.9326, 0.5827, 0.8583], ["O", 0.015, 0.5249, 0.653], ["Hf", 0.7106, 0.0878, 0.8862], ["Hf", 0.7118, 0.181, 0.683], ["O", 0.6633, 0.8272, 0.7071], ["O", 0.1408, 0.1682, 0.9136], ["Hf", 0.0707, 0.6184, 0.8881], ["Si", 0.6781, 0.7612, 0.8909], ["O", 0.118, 0.4397, 0.7134], ["O", 0.9804, 0.7895, 0.8163], ["O", 0.0137, 0.7386, 0.7558], ["O", 0.2676, 0.6409, 0.8833], ["O", 0.8, 0.6341, 0.7012], ["O", 0.8516, 0.1861, 0.9191], ["O", 0.3294, 0.5974, 0.8205], ["O", 0.4792, 0.5641, 0.7553], ["O", 0.6446, 0.3068, 0.9557], ["Hf", 0.6045, 0.5275, 0.7783], ["Hf", 0.9089, 0.8414, 0.7771], ["O", 0.2647, 0.1145, 0.655], ["O", 0.5402, 0.5308, 0.9601], ["O", 0.5678, 0.1614, 0.7979], ["O", 0.5179, 0.9701, 0.905], ["Si", 0.1471, 0.9701, 0.6695], ["Hf", 0.5006, 0.8354, 0.6828], ["O", 0.9488, 0.4451, 0.7633], ["O", 0.6882, 0.4091, 0.7592], ["O", 0.6668, 0.2427, 0.9033]]}, "definitions": "The barrier for holes is the channel's valence edge less the insulator's, and that for electrons is the insulator's conduction edge less the channel's. By our own rule, the glass's valence edge passes over one filled level for every 20 anions, which in oxides usually puts it 0.2 to 0.7 eV under the highest, and with nitrogen can put it further. Its conduction edge passes over up to as many empty levels that are spread over fewer than ten atoms.", "notes_on_the_results": {"known_limit": "Against 12 measured cases on GaN and SiC, ten of this method's conduction edges were within about 0.8 eV, as often high as low. MgO's was about 3 eV too low, and that of an oxide of Al and Ti 1.5 eV too high. So a change in the barrier for electrons between insulators was no better than predicting none. "}, "run_times": ["r²SCAN and HSE06 on the channel's crystal (4 atoms): 11 s on 16 vCPUs (Intel Xeon).", "melt, quench and vibrations of the glass with PET-MAD, 6 runs (105 atoms): 2,193 to 2,435 s each on 4 vCPUs (AMD EPYC).", "r²SCAN relaxation of the glass in the DFT code, 6 runs (105 atoms): 224 to 977 s each on 16 vCPUs (AMD EPYC, Intel Xeon).", "levels of the glass in the DFT code, once with HSE06 and twice with dielectric-dependent PBE0, 6 runs (105 atoms): 405 to 776 s each on 16 vCPUs (AMD EPYC, Intel Xeon).", "melt and quench of the insulator on the channel with PET-MAD, 10 runs (282 atoms): 872 to 2,160 s each on 16 vCPUs (AMD EPYC, Intel Xeon).", "r²SCAN relaxation of the stack in the DFT code, 10 runs (372 atoms): 376 to 1,390 s each on 16 vCPUs (AMD EPYC, Intel Xeon)."]}